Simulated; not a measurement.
{"formula": "CsCuBrCl", "space_group": "Cmcm", "property": "electric field gradients and quadrupole couplings", "method": {"name": "r²SCAN+rVV10", "program": "dft", "known_error": "In our tests on 74 crystals, 83 quadrupole couplings of various elements lay typically 10% from the measured ones, and within 25% four times in five, though small ones can be far off."}, "notes": ["The gradients are for atoms at rest. Vzz is the tensor's principal value of largest size. A coupling is the size of eQVzz/h, for the isotope's tabulated quadrupole moment Q (Stone, IAEA, INDC(NDS)-0833, 2021).", "The remaining notes are on the crystal's structure and ground state.", "r²SCAN binds monovalent Cu in halides too weakly against divalent Cu and the metal, by 0.3 to 0.5 eV for each Cu atom in our tests against measurement. So it makes the real CuCl, CuBr and CuI unstable, and halides with less Cu too stable.", "r²SCAN+rVV10 puts Cu's and Ag's filled d levels too high, so such a compound's gap is typically 1 to 2 eV too narrow, and can close."], "values": {"sites": {"Cs": {"Vzz_1e21_V_per_m2": 4.75, "asymmetry": 0.01, "isotope": "133Cs", "quadrupole_coupling_size_MHz": 0.394, "highest_NQR_line_MHz": 0.084}, "Cu": {"Vzz_1e21_V_per_m2": -0.99, "asymmetry": 0.02, "Vzz_axis": "along a", "isotope": "63Cu", "quadrupole_coupling_size_MHz": 5.25, "highest_NQR_line_MHz": 2.62}, "Br": {"Vzz_1e21_V_per_m2": 18.3, "asymmetry": 0.54, "isotope": "79Br", "quadrupole_coupling_size_MHz": 137, "highest_NQR_line_MHz": 71.7}, "Cl": {"Vzz_1e21_V_per_m2": 11.4, "asymmetry": 0.14, "isotope": "35Cl", "quadrupole_coupling_size_MHz": 22.6, "highest_NQR_line_MHz": 11.3}}}, "structure": {"cell": {"a": 4.221, "b": 15.273, "c": 7.292}, "sites": [["Cs", "4c", 0, 0.3708, 0.25], ["Cu", "4c", 0, 0.0973, 0.25], ["Br", "4c", 0, 0.6785, 0.25], ["Cl", "4a", 0, 0, 0]], "relaxed_in": "r²SCAN+rVV10", "starting_structure": "a calculated one, made by putting other elements into a structure from the Materials Project or the Crystallography Open Database and relaxing it with the learned potential PET-OMat"}, "ground_state": {"method": "r²SCAN+rVV10", "program": "dft", "energy_above_hull_meV_per_atom": 20, "magnetic_order": "none"}, "notes_on_the_results": {"notes": ["By Löwdin's projections, Cu's d orbitals hold 9.89 electrons, and dxy + dx²−y² − (dxz + dyz)/2 − dz² is 0.00, with z along the axis of Vzz. These counts move charge from anions to cations, so they compare only between sites with like neighbours, and to about 0.03 electron. A positive imbalance makes Vzz more positive, but uneven p orbitals, which aren't counted, often outweigh it."]}, "run_times": {"this_property": ["r²SCAN+rVV10 single point with electric field gradients (8 atoms, 160 k-points): 23 s on 4 vCPUs (Intel Xeon).", "r²SCAN+rVV10 single point (8 atoms, 160 k-points): 23 s on 4 vCPUs (Intel Xeon).", "Together these used 3.1 vCPU-minutes."]}}